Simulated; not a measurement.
{"formula": "Bi2Te3", "space_group": "R-3m", "property": "effective masses", "method": {"name": "HSE06 with spin–orbit coupling and without phonons, as the bare bands' conductivity masses, averaged over each edge's carriers at 300 K", "program": "dft"}, "notes": ["Coordinates of k are in the reciprocal axes of the conventional cell.", "The remaining notes are on the crystal's structure and ground state.", "The ground state's two gaps alone don't show whether spin–orbit coupling has inverted the bands.", "Without spin–orbit coupling, the gap in r²SCAN+rVV10 of a compound of Pb, Bi or Po can be far wider than the real one, as it is in PbTe and Bi₂Te₃.", "With spin–orbit coupling a gap in r²SCAN+rVV10 is usually too narrow, unless the bands are inverted, so it needn't be nearer the real one than the gap without."], "caution": "Some of these results are doubtful; see the notes after them.", "values": {"electron_mass_mₑ": 0.16, "electron_mass_in_the_lightest_direction_mₑ": 0.11, "electron_mass_in_the_heaviest_direction_mₑ": 1.3, "electron_density_of_states_mass_mₑ": 0.35, "effective_density_of_conduction_states_at_300_K_per_cm3": 5.2e+18, "hole_mass_mₑ": 0.17, "hole_mass_in_the_lightest_direction_mₑ": 0.14, "hole_mass_in_the_heaviest_direction_mₑ": 0.34, "hole_density_of_states_mass_mₑ": 0.62, "effective_density_of_valence_states_at_300_K_per_cm3": 1.2e+19}, "measured": ["Measured: electron mass 0.58 m_e (tetradymite, density-of-states).", "Measured: hole mass 0.21 m_e (300 K).", "Measured: hole mass 0.2 m_e (300 K)."], "structure": {"cell": {"a": 4.393, "c": 31.47}, "sites": [["Bi", "6c", 0, 0, 0.3982], ["Te", "3a", 0, 0, 0], ["Te", "6c", 0, 0, 0.2141]], "relaxed_in": "r²SCAN+rVV10", "starting_structure": "a measured one from the Crystallography Open Database"}, "ground_state": {"method": "r²SCAN+rVV10", "program": "dft", "energy_above_hull_meV_per_atom": 0, "magnetic_order": "none"}, "notes_on_the_results": {"notes": ["Electrons at 300 K, from the DFT code's levels in HSE06, with spin–orbit coupling. The sums are on a k-mesh of 30,000 points, which is filled where there are carriers. HSE06's levels were found at 59 distinct points, and give a gap of 0.09 eV. The electrons lie in two valleys near k = (0, 0, 0.71).", "Over all their valleys, the conductivity mass is 0.11 mₑ in the ab plane and 1.32 along c, with a harmonic mean of 0.16. The density-of-states mass is 0.35 mₑ, and so the complexity factor is 3.1, which is that mass over the conductivity mass's harmonic mean in all three directions, both unrounded, to the power 3/2. Among the calculated states within 0.1 eV of the edge, the next band lies at least 0.72 eV higher at the same wavevector.", "The least direct gap is only 0.20 eV. Light masses often go nearly as that gap, and then share HSE06's error in it. Their mean at 300 K can be well above the mass at the edge itself.", "Holes at 300 K, from the DFT code's levels in HSE06, with spin–orbit coupling. The sums are on a k-mesh of 83,232 points, which is filled where there are carriers. HSE06's levels were found at 256 distinct points, and give a gap of 0.09 eV. The holes lie in six valleys near k = (0, 0.08, 1.16).", "Over all their valleys, the conductivity mass is 0.14 mₑ in the ab plane and 0.34 along c, with a harmonic mean of 0.17. The density-of-states mass is 0.62 mₑ, and so the complexity factor is 6.9, which is that mass over the conductivity mass's harmonic mean in all three directions, both unrounded, to the power 3/2. Among the calculated states within 0.1 eV of the edge, the next band lies at least 0.37 eV lower at the same wavevector.", "The sums are corrected by the error that their k-mesh leaves in r²SCAN, which changes the mean mass by 7%.", "The remaining notes are on the crystal's structure and ground state.", "Learned potentials relaxed some other structures of this formula and put them higher, and DFT didn't calculate them, so one may still be lower."], "on_the_method": {"known_error": "We have no test on so narrow a gap, and in our tests on 15 crystals without moments and with gaps over 1 eV, HSE06's electron masses were typically 10% from the measured ones, while holes' are less sure."}}, "run_times": {"this_property": ["HSE06 single point with band energies (5 atoms, 100 k-points, bands at 5 k-points): 51 s on 16 vCPUs (Intel Xeon).", "r²SCAN single point with band energies, 2 runs (5 atoms, 49 k-points, bands at 57 k-points): 6 to 11 s each on 4 vCPUs (AMD EPYC).", "r²SCAN+SOC single point with band energies, 23 runs (5 atoms, 49 k-points): from 16 s (bands at 52 k-points) to 39 s (bands at 76 k-points) on 16 vCPUs, summing to 9.2 min.", "r²SCAN+SOC single point with band energies, 17 runs (5 atoms, 49 k-points): from 12 s (bands at 1 k-point) to 55 s (bands at 35 k-points) on 4 vCPUs (AMD EPYC), summing to 6.9 min.", "HSE06+SOC single point with band energies, 19 runs (5 atoms, 49 k-points): from 62 s (bands at 1 k-point) to 19 min (bands at 23 k-points) on 16 vCPUs, summing to 3.2 h.", "Together these used 54 vCPU-hours."]}}